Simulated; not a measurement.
{"material": "PbGeO₃/LaAl₀.₇₅Lu₀.₂₅O₃ on PbGeO₃(001)", "family": "junctions of perovskite oxides", "design": {"substrate": "PbGeO3", "face": "001", "first": "PbGeO3", "second": "LaAl0.75Lu0.25O3"}, "junction": "PbGeO₃/LaAl₀.₇₅Lu₀.₂₅O₃ on PbGeO₃(001)", "structure": "perovskite", "substrate": "PbGeO₃", "face": "(001)", "method": {"program": "dft", "version": "0.2.0 for most permittivities and relaxations of superlattices for the spin–orbit shift of a valence edge with Lu 4f", "settings": "PAW at 520 eV. Each layer is relaxed in r²SCAN as a strained bulk crystal. Its band edges are those of a dielectric-dependent hybrid, which is PBE0 with its share of exact exchange set once to the inverse of the layer's electronic permittivity in r²SCAN. r²SCAN adds the shifts from a finer k-mesh and from spin–orbit coupling. The potentials at the atoms of an r²SCAN superlattice line up the two layers, whose middles are held while the interfaces relax, and the barriers are the mean of its two interfaces'. Its mesh is 2×2×2 wherever r²SCAN's shifts on that are within 0.02 eV of those on the hybrids' usual mesh."}, "check_against_measurements": {"summary": "The barrier for holes was compared with five measured junctions (Schafranek et al., 2011; Treske et al., 2015; Baniecki et al., 2017; Kim et al., 2019; Hoffmann et al., 2026), which are too few for a verdict. Two of the five are photoemission values that their authors think 0.3 and 0.4 eV too small, and two more junctions were left out since laboratories disagree. Its mean error was 0.58 eV in a value, more than the measured values' mean size of 0.34 eV, and 0.43 eV in a change between two junctions, which beats predicting no change (0.73 eV) only through one of the five. Two barriers calculated as 1.1 eV were measured as 0.16 and 0.30 eV, and one calculated as −0.54 eV as 0.15 eV. HSE06, which hadn't been chosen beforehand, did better on the same five, with 0.37 eV in a value and 0.16 eV in a change. The barrier for electrons did worse than predicting no change, with a mean error of 1.2 eV on six junctions, whose values were derived from valence offsets and gaps, or from tunnelling fits that their authors call underestimates (Kim et al., 2017 and 2019; Cho et al., 2021). Alloys and the gaps are unchecked.", "properties": {"barrier for holes": {"bar": "missed, with too few cases, an error in a change of 0.43 eV, against a bar of 0.35 and 0.73 for predicting no change, and an error in a value of 0.58 eV, against a bar of 0.17", "least_change_taken_as_resolved": "0.75 eV"}}, "failed": {"barrier for electrons": "an error in a change of 0.83 eV, against a bar of 0.13 and 0.27 for predicting no change"}}, "warnings": "An alloy is one small ordered cell, the interfaces are undoped, and the atoms don't vibrate. Whether a layer could be grown, or would relax its strain, separate or take another structure, is untested. Each bulk layer keeps a centre of inversion, so a ferroelectric is calculated unpolarised. The superlattice's free planes can polarise. In five junctions with a titanate, barring their moves in the plane changed the r²SCAN line-up by up to 0.05 eV. Relaxed in the DFT code's r²SCAN, eleven alloys' lattice constants lay from 0.1% below to 0.8% above the interpolated ones, so an alloy's strains can be out by that much. Two B cations in equal amounts are in rock-salt order, whose gap may be far from a random alloy's. The layers share an AO plane at one interface and a BO₂ plane at the other, and the barriers are the mean of the two. Those planes leave no charge even where the cations' valences differ, so any electron gas is left out.", "definitions": "The barrier for electrons is the second layer's conduction edge less the first's, and that for holes is the first's valence edge less the second's. Of the four methods, the last is the result. The substrate only sets the lattice in the plane. Strain is positive under tension, against a lattice that in an alloy is interpolated linearly between calculated ones.", "barriers_from_the_first_layer_into_the_second_eV": {"r²SCAN": {"electrons": 4.018, "holes": -0.067}, "HSE06": {"electrons": 4.055, "holes": 0.399}, "dielectric-dependent hybrid": {"electrons": 4.311, "holes": 0.668}, "that hybrid with spin–orbit coupling": {"electrons": 4.342, "holes": 0.643}}, "calculated_alignment": "straddling (type I)", "layers": [{"material": "PbGeO₃", "is_an_ordered_model_of_an_alloy": false, "strains_along_the_cell_vectors_in_the_plane_percent": [0.0, 0.0], "principal_strains_in_the_plane_percent": [-0.0, -0.0], "strain_along_the_growth_percent": -0.01, "mean_bonds_A": {"Ge–O": 1.92}, "mean_B_O_B_angles_degrees": {"in the plane": 179.7, "across the plane": 179.7}, "electronic_permittivity_r2scan": 6.1, "share_of_exact_exchange": 0.164, "orbitals_of_the_edges_r2scan": {"valence": {"O 2p": 0.606, "Ge 4p": 0.013, "Pb 6s": 0.376}, "conduction": {"O 2s": 0.262, "Ge 4s": 0.735}}, "gap_eV": {"r²SCAN": 0.155, "HSE06": 0.862, "dielectric-dependent hybrid": 0.851, "that hybrid with spin–orbit coupling": 0.824}, "structure_before_relaxing_A": {"symbols": ["O", "O", "O", "O", "O", "O", "O", "O", "O", "O", "O", "O", "Ge", "Ge", "Ge", "Ge", "Pb", "Pb", "Pb", "Pb"], "cell": [[5.431, 0.0, 0.0], [0.0, 5.431, 0.0], [0.0, 0.0, 7.681]], "positions": [[1.221975, 1.493525, -0.192015], [3.937475, 1.221975, 0.192015], [1.493525, 4.209025, -0.192015], [4.209025, 3.937475, 0.192015], [0.271564, 0.0, 1.92025], [2.443936, 2.7155, 1.92025], [1.221975, 1.493525, 4.032515], [3.937475, 1.221975, 3.648485], [1.493525, 4.209025, 4.032515], [4.209025, 3.937475, 3.648485], [-0.271564, 0.0, 5.76075], [2.987064, 2.7155, 5.76075], [0.0, 0.0, 0.0], [2.7155, 2.7155, 0.0], [0.0, 0.0, 3.8405], [2.7155, 2.7155, 3.8405], [2.7155, 0.0, 1.92025], [0.0, 2.7155, 1.92025], [2.7155, 0.0, 5.76075], [0.0, 2.7155, 5.76075]]}, "structure_after_relaxing_A": {"symbols": ["O", "O", "O", "O", "O", "O", "O", "O", "O", "O", "O", "O", "Ge", "Ge", "Ge", "Ge", "Pb", "Pb", "Pb", "Pb"], "cell": [[5.431, 0.0, 0.0], [0.0, 5.431, 0.0], [0.0, 0.0, 7.680374]], "positions": [[1.356601, 1.358948, 7.676482], [4.072101, 1.356552, 0.003892], [1.358899, 4.074448, 7.676482], [4.074399, 4.072052, 0.003892], [0.005403, 0.000157, 1.920093], [2.710097, 2.715657, 1.920093], [1.356601, 1.358948, 3.844079], [4.072101, 1.356552, 3.836295], [1.358899, 4.074448, 3.844079], [4.074399, 4.072052, 3.836295], [5.425597, -0.000157, 5.76028], [2.720903, 2.715343, 5.76028], [-0.0, 0.0, 0.0], [2.7155, 2.7155, 0.0], [-0.0, 0.0, 3.840187], [2.7155, 2.7155, 3.840187], [2.71543, 0.000475, 1.920093], [7e-05, 2.715975, 1.920093], [2.71557, -0.000475, 5.76028], [-7e-05, 2.715025, 5.76028]]}}, {"material": "LaAl₀.₇₅Lu₀.₂₅O₃", "is_an_ordered_model_of_an_alloy": true, "strains_along_the_cell_vectors_in_the_plane_percent": [-1.27, -1.27], "principal_strains_in_the_plane_percent": [-1.27, -1.27], "strain_along_the_growth_percent": 1.68, "mean_bonds_A": {"Al–O": 1.918, "Lu–O": 2.127}, "warning": "The check against measurements took every spin–orbit shift from r²SCAN, so it doesn't test this layer's valence edge's, which is the hybrid's own.", "spin_orbit_shift_of_the_valence_edge": {"method": "the dielectric-dependent hybrid, in the DFT code's", "k_mesh": [2, 2, 2], "eV": 0.025}, "mean_B_O_B_angles_degrees": {"in the plane": 159.5, "across the plane": 164.4}, "electronic_permittivity_r2scan": 4.45, "share_of_exact_exchange": 0.225, "orbitals_of_the_edges_r2scan": {"valence": {"O 2p": 0.729, "Lu 4f": 0.247, "La 5d": 0.007, "La 4f": 0.006}, "conduction": {"O 2s": 0.039, "O 2p": 0.062, "La 5d": 0.733, "La 4f": 0.16}}, "gap_eV": {"r²SCAN": 4.106, "HSE06": 5.315, "dielectric-dependent hybrid": 5.83, "that hybrid with spin–orbit coupling": 5.81}, "structure_before_relaxing_A": {"symbols": ["O", "O", "O", "O", "O", "O", "O", "O", "O", "O", "O", "O", "Al", "Al", "Al", "Lu", "La", "La", "La", "La"], "cell": [[5.431, 0.0, 0.0], [0.0, 5.431, 0.0], [0.0, 0.0, 7.839004]], "positions": [[1.221975, 1.493525, -0.19599], [3.937475, 1.221975, 0.19599], [1.493525, 4.209025, -0.19599], [4.209025, 3.937475, 0.19599], [0.271529, 0.0, 1.959751], [2.443971, 2.7155, 1.959751], [1.221975, 1.493525, 4.115492], [3.937475, 1.221975, 3.723512], [1.493525, 4.209025, 4.115492], [4.209025, 3.937475, 3.723512], [-0.271529, 0.0, 5.879253], [2.987029, 2.7155, 5.879253], [0.0, 0.0, 0.0], [2.7155, 2.7155, 0.0], [0.0, 0.0, 3.919502], [2.7155, 2.7155, 3.919502], [2.7155, 0.0, 1.959751], [0.0, 2.7155, 1.959751], [2.7155, 0.0, 5.879253], [0.0, 2.7155, 5.879253]]}, "structure_after_relaxing_A": {"symbols": ["O", "O", "O", "O", "O", "O", "O", "O", "O", "O", "O", "O", "Al", "Al", "Al", "Lu", "La", "La", "La", "La"], "cell": [[5.431, 0.0, 0.0], [0.0, 5.431, 0.0], [-0.011486, 0.069771, 7.909718]], "positions": [[1.39263, 1.369536, 7.68927], [4.131619, 1.405159, 0.155372], [1.287895, 4.095613, 7.754346], [4.026883, 4.131236, 0.220448], [0.273792, 0.082069, 1.922521], [2.459544, 2.688955, 1.828994], [0.930504, 1.616036, 4.171477], [3.851918, 0.975862, 3.76558], [1.567596, 4.524909, 4.144137], [4.489009, 3.884736, 3.738241], [5.145721, -0.012297, 5.987197], [2.95997, 2.811817, 6.080724], [-0.0, -0.0, -0.0], [2.7155, 2.7155, -0.0], [-0.005743, 0.034886, 3.954859], [2.709757, 2.750386, 3.954859], [2.716735, -0.007192, 1.891408], [-0.004427, 2.682525, 1.888541], [2.702778, 0.076964, 6.01831], [-0.00706, 2.818246, 6.021177]]}}], "superlattice": {"thicknesses_A": {"LaAl₀.₇₅Lu₀.₂₅O₃": 21.8, "PbGeO₃": 25.0}, "atoms_held": [1, 3, 6, 8, 11, 14, 17, 20, 23, 26, 29, 31, 34, 36, 39, 42, 45, 48, 51, 53, 56, 59, 63, 66, 70, 73, 76, 79, 82, 85, 89, 92, 95, 98, 102, 105, 108, 111, 115, 118], "structure_before_relaxing_A": {"symbols": ["O", "O", "O", "O", "O", "O", "O", "O", "O", "O", "O", "O", "O", "O", "O", "O", "O", "O", "O", "O", "O", "O", "O", "O", "O", "O", "O", "O", "O", "O", "O", "O", "O", "Al", "Al", "Al", "Al", "Al", "Al", "Al", "Al", "Lu", "Lu", "Lu", "La", "La", "La", "La", "La", "La", "La", "La", "La", "La", "La", "O", "O", "O", "O", "O", "O", "O", "O", "O", "O", "O", "O", "O", "O", "O", "O", "O", "O", "O", "O", "O", "O", "O", "O", "O", "O", "O", "O", "O", "O", "O", "O", "O", "O", "O", "O", "O", "O", "O", "Ge", "Ge", "Ge", "Ge", "Ge", "Ge", "Ge", "Ge", "Ge", "Ge", "Ge", "Ge", "Ge", "Pb", "Pb", "Pb", "Pb", "Pb", "Pb", "Pb", "Pb", "Pb", "Pb", "Pb", "Pb", "Pb"], "cell": [[5.431, 0.0, 0.0], [0.0, 5.431, 0.0], [-0.031586, 0.19187, 46.71294]], "positions": [[1.37253, 1.491635, 46.492492], [1.39263, 1.369536, 7.68927], [1.381144, 1.439307, 15.598988], [4.120133, 1.47493, 8.06509], [4.108647, 1.544701, 15.974808], [1.267795, 4.217712, 46.557568], [1.287895, 4.095613, 7.754346], [1.276409, 4.165384, 15.664064], [4.015397, 4.201007, 8.130166], [4.003911, 4.270778, 16.039884], [0.273792, 0.082069, 1.922521], [0.262306, 0.15184, 9.832239], [0.25082, 0.221611, 17.741957], [2.459544, 2.688955, 1.828994], [2.448058, 2.758726, 9.738712], [2.436572, 2.828497, 17.64843], [0.930504, 1.616036, 4.171477], [0.919018, 1.685807, 12.081195], [0.907532, 1.755578, 19.990913], [3.851918, 0.975862, 3.76558], [3.840432, 1.045633, 11.675298], [3.828946, 1.115404, 19.585016], [1.567596, 4.524909, 4.144137], [1.55611, 4.59468, 12.053855], [1.544624, 4.664451, 19.963573], [4.489009, 3.884736, 3.738241], [4.477523, 3.954507, 11.647959], [4.466037, 4.024278, 19.557677], [5.145721, 5.418703, 5.987197], [5.134235, 0.057474, 13.896915], [2.95997, 2.811817, 6.080724], [2.948484, 2.881588, 13.990442], [2.936998, 2.951359, 21.90016], [0.0, -0.0, 0.0], [5.419514, 0.069771, 7.909718], [5.408028, 0.139542, 15.819436], [2.704014, 2.785271, 7.909718], [2.692528, 2.855042, 15.819436], [5.425257, 0.034886, 3.954859], [5.413771, 0.104657, 11.864577], [5.402285, 0.174428, 19.774295], [2.709757, 2.750386, 3.954859], [2.698271, 2.820157, 11.864577], [2.686785, 2.889928, 19.774295], [2.716735, 5.423808, 1.891408], [2.705249, 0.062579, 9.801126], [2.693763, 0.13235, 17.710844], [5.426573, 2.682525, 1.888541], [5.415087, 2.752296, 9.798259], [5.403601, 2.822067, 17.707977], [2.702778, 0.076964, 6.01831], [2.691292, 0.146735, 13.928028], [5.42394, 2.818246, 6.021177], [5.412454, 2.888017, 13.930895], [5.400968, 2.957788, 21.840613], [1.325014, 1.550818, 23.667926], [1.325014, 1.550818, 31.3483], [1.325014, 1.550818, 39.028674], [4.040514, 1.548422, 23.67571], [4.040514, 1.548422, 31.356084], [4.040514, 1.548422, 39.036458], [4.072101, 1.356552, 0.003892], [1.327313, 4.266318, 23.667926], [1.327313, 4.266318, 31.3483], [1.327313, 4.266318, 39.028674], [4.042812, 4.263922, 23.67571], [4.042812, 4.263922, 31.356084], [4.042812, 4.263922, 39.036458], [4.074399, 4.072052, 0.003892], [5.404817, 0.192027, 25.591911], [5.404817, 0.192027, 33.272285], [-0.026183, 0.192027, 40.952659], [2.678511, 2.907527, 25.591911], [2.67851, 2.907527, 33.272285], [2.678511, 2.907527, 40.952659], [1.325014, 1.550818, 27.515897], [1.325014, 1.550818, 35.196271], [1.325014, 1.550818, 42.876645], [4.040514, 1.548422, 27.508113], [4.040514, 1.548422, 35.188487], [4.040514, 1.548422, 42.868861], [1.327313, 4.266318, 27.515897], [1.327313, 4.266318, 35.196271], [1.327313, 4.266318, 42.876645], [4.042812, 4.263922, 27.508113], [4.042812, 4.263922, 35.188487], [4.042812, 4.263922, 42.868861], [5.39401, 0.191713, 21.751724], [5.39401, 0.191713, 29.432098], [5.39401, 0.191713, 37.112472], [5.39401, 0.191713, 44.792846], [2.689316, 2.907213, 29.432098], [2.689316, 2.907213, 37.112472], [2.689316, 2.907213, 44.792846], [5.399414, 0.19187, 23.671818], [5.399414, 0.19187, 31.352192], [5.399414, 0.19187, 39.032566], [2.683914, 2.90737, 23.671818], [2.683913, 2.90737, 31.352192], [2.683914, 2.90737, 39.032566], [2.7155, 2.7155, 0.0], [5.399414, 0.19187, 27.512005], [5.399414, 0.19187, 35.192379], [5.399414, 0.19187, 42.872753], [2.683914, 2.90737, 27.512005], [2.683914, 2.90737, 35.192379], [2.683913, 2.90737, 42.872753], [2.683844, 0.192345, 25.591911], [2.683843, 0.192345, 33.272285], [2.683844, 0.192345, 40.952659], [5.399484, 2.907845, 25.591911], [5.399484, 2.907845, 33.272285], [5.399484, 2.907845, 40.952659], [2.683984, 0.191395, 21.751724], [2.683984, 0.191395, 29.432098], [2.683983, 0.191395, 37.112472], [2.683983, 0.191395, 44.792846], [5.399344, 2.906895, 29.432098], [5.399344, 2.906895, 37.112472], [5.399344, 2.906895, 44.792846]]}, "structure_after_relaxing_A": {"symbols": ["O", "O", "O", "O", "O", "O", "O", "O", "O", "O", "O", "O", "O", "O", "O", "O", "O", "O", "O", "O", "O", "O", "O", "O", "O", "O", "O", "O", "O", "O", "O", "O", "O", "Al", "Al", "Al", "Al", "Al", "Al", "Al", "Al", "Lu", "Lu", "Lu", "La", "La", "La", "La", "La", "La", "La", "La", "La", "La", "La", "O", "O", "O", "O", "O", "O", "O", "O", "O", "O", "O", "O", "O", "O", "O", "O", "O", "O", "O", "O", "O", "O", "O", "O", "O", "O", "O", "O", "O", "O", "O", "O", "O", "O", "O", "O", "O", "O", "O", "Ge", "Ge", "Ge", "Ge", "Ge", "Ge", "Ge", "Ge", "Ge", "Ge", "Ge", "Ge", "Ge", "Pb", "Pb", "Pb", "Pb", "Pb", "Pb", "Pb", "Pb", "Pb", "Pb", "Pb", "Pb", "Pb"], "cell": [[5.431, 0.0, 0.0], [0.0, 5.431, 0.0], [-0.031586, 0.19187, 46.71294]], "positions": [[1.392614, 1.512936, 46.712492], [1.39263, 1.369536, 7.68927], [1.394465, 1.427704, 15.603306], [4.120133, 1.47493, 8.06509], [4.129023, 1.567186, 15.940965], [1.276531, 4.210816, 46.741363], [1.287895, 4.095613, 7.754346], [1.267414, 4.155436, 15.66133], [4.015397, 4.201007, 8.130166], [3.988031, 4.285016, 16.009395], [0.147916, 0.066042, 1.925104], [0.262306, 0.15184, 9.832239], [0.201421, 0.202597, 17.692608], [2.585092, 2.719723, 1.84189], [2.448058, 2.758726, 9.738712], [2.467025, 2.819751, 17.635663], [0.914885, 1.621376, 4.116515], [0.919018, 1.685807, 12.081195], [0.883283, 1.768186, 19.889023], [3.813257, 0.952963, 3.822297], [3.840432, 1.045633, 11.675298], [3.873975, 1.139529, 19.506971], [1.564617, 4.531519, 4.10219], [1.55611, 4.59468, 12.053855], [1.541402, 4.647388, 19.747952], [4.49917, 3.861547, 3.800406], [4.477523, 3.954507, 11.647959], [4.467221, 4.029619, 19.622178], [5.165677, 5.429035, 5.989981], [5.134235, 0.057474, 13.896915], [2.94455, 2.815225, 6.083871], [2.948484, 2.881588, 13.990442], [2.779662, 2.964316, 21.914318], [0.013211, 0.011397, -0.003856], [5.419514, 0.069771, 7.909718], [5.398358, 0.143752, 15.796428], [2.704014, 2.785271, 7.909718], [2.700931, 2.855349, 15.811149], [5.40341, 0.032371, 3.957136], [5.413771, 0.104657, 11.864577], [5.425687, 0.174843, 19.614864], [2.709633, 2.75205, 3.973301], [2.698271, 2.820157, 11.864577], [2.687893, 2.869193, 19.764783], [2.695603, 5.435273, 1.889991], [2.705249, 0.062579, 9.801126], [2.684819, 0.136871, 17.66907], [5.42204, 2.702629, 1.89192], [5.415087, 2.752296, 9.798259], [5.408164, 2.8419, 17.703387], [2.703545, 0.069998, 6.016751], [2.691292, 0.146735, 13.928028], [5.421694, 2.811165, 6.019866], [5.412454, 2.888017, 13.930895], [5.402159, 2.936927, 21.793812], [1.345026, 1.544863, 23.627181], [1.325014, 1.550818, 31.3483], [1.327066, 1.549954, 39.018127], [4.136187, 1.645904, 23.714032], [4.040514, 1.548422, 31.356084], [4.042914, 1.552398, 39.040849], [4.102258, 1.41977, 0.144591], [1.257788, 4.191076, 23.670756], [1.327313, 4.266318, 31.3483], [1.32458, 4.266233, 39.021607], [4.021789, 4.29199, 23.799723], [4.042812, 4.263922, 31.356084], [4.040887, 4.268455, 39.044182], [4.019895, 4.114914, 0.165875], [5.449799, 0.222516, 25.632855], [5.404817, 0.192027, 33.272285], [-0.006423, 0.2, 40.959309], [2.647696, 2.883542, 25.644042], [2.67851, 2.907527, 33.272285], [2.657972, 2.906623, 40.943412], [1.328524, 1.553724, 27.573515], [1.325014, 1.550818, 35.196271], [1.326364, 1.565519, 42.911313], [4.034024, 1.544226, 27.530151], [4.040514, 1.548422, 35.188487], [4.028496, 1.551688, 42.851658], [1.341199, 4.279409, 27.546656], [1.327313, 4.266318, 35.196271], [1.337035, 4.270756, 42.900902], [4.041657, 4.26917, 27.50786], [4.042812, 4.263922, 35.188487], [4.045989, 4.256736, 42.840245], [5.334992, 0.121608, 21.856895], [5.38467, 0.185544, 29.44644], [5.39401, 0.191713, 37.112472], [5.351396, 0.186817, 44.773241], [2.7012, 2.916726, 29.449339], [2.689316, 2.907213, 37.112472], [2.74396, 2.923609, 44.782527], [5.383464, 0.19616, 23.704852], [5.399414, 0.19187, 31.352192], [5.401522, 0.194246, 39.037262], [2.694164, 2.911758, 23.757148], [2.683913, 2.90737, 31.352192], [2.681846, 2.908801, 39.030684], [2.700079, 2.724095, -0.037285], [5.404472, 0.197951, 27.53706], [5.399414, 0.19187, 35.192379], [5.390611, 0.197899, 42.900418], [2.680707, 2.906159, 27.548645], [2.683914, 2.90737, 35.192379], [2.690536, 2.915612, 42.858737], [2.680438, 0.190703, 25.6463], [2.683843, 0.192345, 33.272285], [2.683638, 0.196272, 40.949467], [5.395662, 2.913911, 25.633863], [5.399484, 2.907845, 33.272285], [5.400048, 2.911757, 40.949547], [2.642863, 0.177852, 21.68341], [2.686152, 0.19194, 29.44952], [2.683983, 0.191395, 37.112472], [2.670689, 0.208987, 44.771842], [5.398593, 2.909728, 29.454716], [5.399344, 2.906895, 37.112472], [5.40627, 2.923647, 44.771765]]}}, "run_times": ["r²SCAN relaxation of a strained layer in the DFT code, 4 runs (20 atoms): 38 to 84 s each on 16 vCPUs (AMD EPYC, Intel Xeon).", "r²SCAN bands and permittivity of a strained layer in the DFT code, 2 runs (20 atoms): 84 to 129 s each on 16 vCPUs (AMD EPYC, Intel Xeon).", "r²SCAN, HSE06, dielectric-dependent hybrid and spin–orbit levels of a strained layer in the DFT code, 2 runs (20 atoms): 154 to 175 s each on 16 vCPUs (AMD EPYC, Intel Xeon).", "r²SCAN relaxation of the superlattice (120 atoms): 427 s on 16 vCPUs (Intel Xeon).", "r²SCAN levels of a strained layer in the DFT code, without and with spin–orbit coupling (20 atoms): 14 s on 32 vCPUs (Intel Xeon).", "dielectric-dependent hybrid levels of a strained layer in the DFT code, without and with spin–orbit coupling (20 atoms): 43 s on 32 vCPUs (AMD EPYC)."]}